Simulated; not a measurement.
{"formula": "MgH4C4O6", "space_group": "I222", "property": "large polarons", "method": {"name": "r²SCAN, by Fröhlich's model and Feynman's solution of it, from the band masses, the Born charges and the vibrations at Γ", "program": "dft", "known_error": "In our tests on six simple semiconductors and halides, the electrons' coupling lay within 20% of the value that follows from measurements in five (listed by Devreese, arXiv:cond-mat/0004497) and was half of it in CuCl (whose measured phonon we took from memory), and holes, edges of d or f bands and compounds of Pb, Bi or Po weren't tested."}, "notes": ["Masses are in electron masses, at the polar phonons' energy from each band edge, and α is the Fröhlich coupling. The model leaves out short-range forces, which can trap a carrier whatever its α.", "Here k is in the reciprocal vectors of the cell that is given.", "The remaining notes are on the crystal's structure and ground state.", "Another structure of this formula may hold other molecules, as an isomer does, and then isn't a form of the same compound.", "The gap in r²SCAN is typically 20 to 30% too narrow, by our tests."], "caution": "Some of these results are doubtful; see the notes after them.", "structure": {"cell": {"a": 5.014, "b": 9.224, "c": 11.443}, "sites": [["Mg", "4i", 0, 0, 0.2143], ["H", "8k", 0.1712, 0.3632, 0.0775], ["H", "8k", 0.13, 0.3402, 0.6188], ["C", "8k", 0.0478, 0.2673, 0.0639], ["C", "8k", 0.195, 0.2774, 0.8571], ["O", "8k", 0.192, 0.1372, 0.0895], ["O", "8k", 0.1977, 0.1014, 0.3466], ["O", "8k", 0.2194, 0.3392, 0.3117]], "relaxed_in": "r²SCAN", "starting_structure": "a measured one from the Crystallography Open Database"}, "values": {"electron_frohlich_coupling": 4.43, "electron_polaron_binding_meV": 302, "electron_polaron_mass_m_e": 12, "hole_frohlich_coupling": 4.74, "hole_polaron_binding_meV": 323, "hole_polaron_mass_m_e": 14, "mean_longitudinal_polar_phonon_meV": 63}, "ground_state": {"method": "r²SCAN", "program": "dft", "energy_above_hull_meV_per_atom": 146, "magnetic_order": "none"}, "notes_on_the_results": {"notes": ["ε∞ is 2.55 and ε₀ is 4.37, and 1/ε∞ − 1/ε₀, as a mean over directions, is 0.163. The longitudinal polar modes that screen most lie between 21 and 204 meV. One mean stands for them only roughly.", "Electrons, at a point near k = (0.38, 0, 1): the conductivity mass is 3.8, and α uses ⟨√m⟩² = 3.0. Summed over the polar modes, α is 4.43, and with a mean phonon of 64 meV the length √(ħ/2mω) is 4.5 Å. The polaron is bound by 302 meV, and its mass is 12. So heavy a carrier, with so short a length, may really be a small polaron, which this model doesn't describe.", "Holes, at Γ: the conductivity mass is 3.9, and α uses ⟨√m⟩² = 3.4. Summed over the polar modes, α is 4.74, and with a mean phonon of 64 meV the length √(ħ/2mω) is 4.2 Å. The polaron is bound by 323 meV, and its mass is 14. So heavy a carrier, with so short a length, may really be a small polaron, which this model doesn't describe.", "Each band within 0.12 eV of an edge is calculated out to 0.4 Å⁻¹ from it, and interpolated smoothly between the calculated directions. The conductivity mass is from the carriers' mean squared speed in those bands, by Boltzmann's weights. Their kT is set to two fifths of the phonons' energy, so that a parabolic band's current would be carried at that energy.", "For the coupling and the range of masses, a band is taken as a parabola in each direction, which understates α and the polaron's mass where it flattens further out. Where it doesn't reach the phonons' energy, the parabola is fitted where it comes nearest to that, and is rough. In the coupling, a split-off band counts by its Boltzmann factor at 300 K, or is left out if it's over 0.04 eV away and flat in some direction. A polaron's mass is the conductivity mass times the factor that Feynman's whole solution gives for the ellipsoid that best fits its band.", "The remaining notes are on the crystal's structure and ground state.", "Its volume ends 7% smaller than in the measured structure from which it began, which is beyond the usual error.", "Another structure of this formula, a measured one (COD 4504376) in space group C2/c, lies 9 meV per atom below the crystal."]}, "run_times": {"this_property": ["r²SCAN DFPT Γ-point phonons, permittivity and Born charges with their ground state (30 atoms, 45 k-points, further k-points of its own for the field's response): 72 s on 16 vCPUs (Intel Xeon).", "r²SCAN single point with band energies, 2 runs (30 atoms, 45 k-points): 14 s (bands at 56 k-points) and 37 s (bands at 197 k-points) on 16 vCPUs (Intel Xeon).", "Together these used 33 vCPU-minutes."]}}